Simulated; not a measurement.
{"film": "amorphous In–Ga–Zn oxide (In:Ga:Zn = 5:1:6)", "defect": "one added H", "method": "Plane-wave PAW DFT in VASP 6.6.1, with the potentials In_d, Ga_d_GW, Zn, O and H, at 450 eV, in a periodic amorphous cell of about 72 metal atoms, made self-consistent at the one k-point (¼, ¼, ¼). Each run begins with a rough one in PBEsol, which in a charged cell gives a BRMIX warning, as it starts from neutral atoms. Every run is a single point at a structure that r²SCAN relaxed in our DFT code, in a cell that a learned potential had quenched. A defect's structure is a minimum from a search about one site. It needn't be the lowest there, nor its charge the stable one. The cell has one defect for about 100 O, and a uniform background cancels any charge. Its O are matched to the perfect film's by the least movement, which also names any vacant site, and a distance from the defect is from the nearest of that site and its H. r²SCAN and LAK are meta-GGAs, and HSE06 is a screened hybrid. A shift is a core electron's binding energy, as XPS sees it, less its element's mean in the perfect cell. An initial-state shift has no hole, and is that of the depth of r²SCAN's 1s level, for the metals too. A shift with the hole comes from the cost in total energy of taking an electron from one atom's O 1s, In 3d, Ga 2p or Zn 2p shell and out of the cell, while the valence electrons relax, without spin, and the atoms and the other core electrons are held. That cost less the 1s level's depth is set against its mean over eight O, or two atoms of that metal, drawn at random from the perfect cell, and the difference is added to the initial-state shift. A defect's cell is aligned with the perfect one on the levels of the half of the atoms that lie furthest from the defect. The atoms described are any hydroxyl's O, the nearest metal to any H on metal and, where electrons are trapped, the nearby metal or pair of metals whose spheres gain most s electrons in r²SCAN. Beside an H, those must also match the metals that hold the electrons in our DFT code. If that leaves no O or no metal, the most changed one is added, which is that within 4 Å whose 1s level the defect moves most, up or down. In, Ga and Zn count as bonded to O within 2.65, 2.35 and 2.5 Å, and to H within 2.45, 2.2 and 2.25, and H to O within 1.3.", "film's_making": "The film is modelled by 7 cubic, periodic and stoichiometric cells of 162 atoms, with no surface and no hydrogen of their own. A learned potential cooled each from a melt, at 10 K/ps from 1,900 to 700 K, at no pressure. 1 more of this film's cells was dropped for beginning to crystallise. r²SCAN relaxed the cells to zero pressure, though a cube keeps a shear stress of about 1 GPa, and aged them: it put a vacancy (neutral, and +2) or a proton at each O, or a hydride beside each metal atom, relaxed, undid that and relaxed again, and kept any form that was over 0.04 eV lower with no O–O or metal–metal bond. A wider search can still find lower ones. A sputtered or ALD film isn't made so, and its structure may differ.", "known_errors": "An initial-state shift can have the wrong sign beside a defect: in our first 450 or so defects, r²SCAN's hole added 0.4 to 1.0 eV at a hydroxyl, and took 0.3 to 1.0 eV from a metal with trapped electrons, 0.2 ± 0.1 from a hydride's metal and 0.1 ± 0.2 from an O beside a vacancy. Beside a charged defect that was alone, with no free carriers, the shifts would be roughly 0.2 eV higher for each positive charge and lower for each negative one, which can be 100% of them, and that isn't added. The few drawn atoms leave the zero of the shifts with a hole unsure by about 0.04 eV, or 8% of a shift of 0.5 eV. In five defects' cells, a cutoff of 600 eV or four k-points moved r²SCAN's shifts by at most 0.01 eV, or 2% of their mean size. Between gases, such shifts were within about 5% of those of PySCF with all electrons, though each metal had only two or three gases. No larger cell was tried, and no second code has repeated a film.", "lab_check": "Against hydroxyls' measured O 1s shifts in eight crystalline hydroxides and oxyhydroxides, r²SCAN's were 14% (0.16 eV) off on average, mostly too small, which passes our bar of 25%. LAK's and HSE06's were 12% off. In amorphous InGaZnO₄, ZnGa₂O₄ and ZnAl₂O₄, seven separations of O 1s from a metal's line, less the same in that metal's own oxide, were 92% (0.23 eV) off in r²SCAN, which misses that bar, though the sources themselves scatter by 0.1 to 0.3 eV. The shifts of metal–metal bonds in GaSe and InSe had the right sign and were 33% too small, but are too few for a test. No shift at a vacancy or a hydride was checked.", "series": "XPS shifts: added H atoms in amorphous In–Ga–Zn oxide (In:Ga:Zn = 5:1:6)", "cell": {"name": "cell 7, site 139", "atoms_with_no_defect": "In30 Ga6 Zn36 O90", "side_Å": 12.73, "film's_density_g/cm³": 6.14}, "charge": "−1", "hydrogen_is": "a hydroxyl", "atoms_within_4_Å_of_the_defect_or_described_below,_by_their_numbers_in_this_cell,_xyz_in_Å": "H 162: 0.00 0.00 0.00; O 90: -0.45 -0.36 -0.78; O 128: 1.46 0.80 0.98; Zn 70: 1.51 2.01 -0.59; In 8: 1.19 -1.35 -1.99; O 111: -1.86 -0.95 1.76; Ga 33: 0.34 1.50 2.30; O 77: 1.59 0.82 -2.18; In 24: -2.66 -1.04 -0.18; In 25: -0.59 1.15 -2.60; Ga 31: 2.60 -0.61 1.19; O 146: -0.31 2.68 -1.16; O 85: 2.37 -1.81 -0.26; O 140: -1.39 1.91 1.86; Zn 58: -1.85 2.53 0.05; In 10: -0.44 -2.06 2.67; O 76: -0.55 -0.83 -3.33; O 97: 1.80 -1.75 2.44; O 139: -3.24 1.21 -0.58; O 72: 0.36 0.28 3.66; O 110: -0.06 -3.51 1.16; Zn 41: -2.94 0.77 2.37; Zn 55: -2.19 -1.82 -2.74", "about_this_form": ["A wider search in r²SCAN has since found a lower form at this site and charge.", "In r²SCAN this form's highest filled level lies over the conduction edge or within 0.3 eV of it, so in a larger cell the band may take its electrons.", "Its H is bonded as at charge +1, and metals nearby trap the two further electrons. Except in Ga-rich films with no In, such forms nearly always lie over their site's form at +1 in HSE06, even with the Fermi level at the conduction edge."], "atoms": [{"line": "O 1s of atom 90", "is": "a hydroxyl's O", "neighbours_(and_how_many_O_each_metal_has)": "In at 2.26 Å (6 O), In at 2.37 Å (6 O), In at 2.39 Å (5 O); H at 0.973 Å", "from_the_defect_Å": 0.97, "in_the_perfect_film": "Zn at 2.04 Å (4 O), In at 2.11 Å (6 O), In at 2.30 Å (6 O), In at 2.36 Å (6 O)", "moved_from_there_Å": 0.81, "initial-state_shift_in_r²SCAN_eV": 0.28, "of_which_the_change_from_the_perfect_film_eV": 0.51, "shift_with_the_hole_eV": {"r²SCAN": 0.84, "LAK": 0.98, "HSE06": 0.8}}, {"line": "In 3d of atom 24", "is": "a metal with a share of the trapped electrons", "neighbours": "O at 2.10, 2.32, 2.35, 2.39 and 2.47 Å; nearest metal Zn at 2.72 Å", "from_the_defect_Å": 2.86, "in_the_perfect_film": "O at 2.08, 2.11, 2.20, 2.20, 2.25 and 2.37 Å; nearest metal Ga at 2.98 Å", "moved_from_there_Å": 0.25, "s_electrons_gained_in_r²SCAN": 0.18, "initial-state_shift_in_r²SCAN_eV": 0.16, "of_which_the_change_from_the_perfect_film_eV": 0.15, "shift_with_the_hole_eV": {"r²SCAN": -0.55, "LAK": -0.57, "HSE06": -0.67}}], "other_atoms_within_4_Å": {"columns": "the atom (and its neighbours), its distance from the defect in Å, its initial-state shift in r²SCAN, and the change in that from the perfect film, in eV", "rows": ["O 128 (Ga2Zn) 1.93 0.64 0.24", "Zn 70 (4 O) 2.58 0.02 0.17", "In 8 (6 O) 2.69 -0.04 0.10", "O 111 (In3Zn) 2.74 -0.44 -0.12", "Ga 33 (4 O) 2.77 -0.12 0.03", "O 77 (In3Zn) 2.82 0.01 -0.06", "In 25 (6 O) 2.91 0.04 0.11", "Ga 31 (4 O) 2.92 0.53 0.16", "O 146 (InZn3) 2.93 0.22 -0.01", "O 85 (In3Ga) 2.99 0.42 0.07", "O 140 (GaZn2) 3.01 -0.22 -0.08", "Zn 58 (4 O) 3.14 0.05 0.14", "In 10 (5 O, was 6 O) 3.40 0.05 -0.10", "O 76 (In3Zn) 3.48 0.50 0.54", "O 97 (In3Ga) 3.50 0.52 0.00", "O 139 (InGaZn2) 3.51 0.17 0.01", "O 72 (InGaZn, was In2GaZn) 3.69 0.00 -0.12", "O 110 (In3) 3.69 -0.07 0.04", "Zn 41 (5 O) 3.85 -0.34 -0.13", "Zn 55 (3 O, was 4 O) 3.95 0.71 0.27"]}, "initial-state_shifts_in_r²SCAN_of_the_cell's_89_O_other_than_a_hydroxyl's": {"mean_change_from_the_perfect_film_of_the_11_within_4_Å_eV": 0.05, "greatest_eV": {"here": 0.76, "at_the_same_sites_in_the_perfect_film": 0.75}, "number_over_+0.8_eV": {"here": 0, "at_the_same_sites_in_the_perfect_film": 0}}, "rough_addition_to_the_shifts_beside_the_defect_if_it_were_alone,_with_no_background_or_free_carriers,_as_a_point_charge_in_the_film's_calculated_static_permittivity_eV": -0.2, "mean_seconds_for_one_hole_on_16_vCPUs,_with_the_last_two_starting_from_r²SCAN's_orbitals": {"the start in PBEsol": 196, "r²SCAN": 329, "LAK": 498, "HSE06": 2392}, "run_times": ["r²SCAN ground state, with core levels and field gradients, in VASP, 2 runs (162 to 163 atoms): 567 to 623 s each on 16 vCPUs (AMD EPYC, Intel Xeon).", "single points with a core hole in r²SCAN, then LAK, then HSE06, in VASP, 2 runs (163 atoms): 3,221 to 3,613 s each on 16 vCPUs (AMD EPYC).", "LAK ground state, with core levels and field gradients, in VASP (163 atoms): 599 s on 16 vCPUs (AMD EPYC).", "HSE06 ground state, with core levels and field gradients, in VASP (163 atoms): 3,632 s on 16 vCPUs (AMD EPYC)."]}